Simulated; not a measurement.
{"formula": "Rb2PuSi3O9", "space_group": "P6_3/m", "property": "magnetic ordering temperature, exchange couplings and magnons", "method": {"name": "r²SCAN+U (U = 1 eV on Pu) fit to collinear orders' energies, with a classical Monte Carlo", "program": "The DFT code and UppASD 6.0.2", "known_error": "Our tests had too few crystals with such spins to give its error."}, "notes": ["These values belong to the calculated collinear order, which may well not be the real one, and another order would have others.", "The couplings are from the energies of collinear orders, with the relaxed crystal held. 10 runs were made, in cells of up to 60 atoms. The k-meshes have 12 to 48 points.", "The Curie–Weiss temperature is much rougher than an ordering temperature, and can have the wrong sign where couplings compete.", "With the same couplings, quantum spins S would have mean-field and Curie–Weiss temperatures (S + 1)/S times as large as these classical ones.", "With a U the couplings and magnons may still be too strong. Classical spins order too low, which can hide that in the temperature.", "The remaining notes are on the crystal's structure and ground state.", "r²SCAN+U can choose the wrong magnetic order, or give one to a crystal that really has none."], "caution": "Some of these results are doubtful; see the notes after them.", "values": {"curie_temperature_K": null}, "structure": {"cell": {"a": 7.179, "c": 10.64}, "sites": [["Rb", "4f", "1/3", "2/3", 0.0578], ["Pu", "2b", 0, 0, 0], ["Si", "6h", 0.3944, 0.1327, 0.25], ["O", "6h", 0.4919, 0.3949, 0.25], ["O", "12i", 0.0287, 0.7626, 0.6219]], "relaxed_in": "r²SCAN+U (U = 1 eV on Pu)", "starting_structure": "a guess, made by putting other elements into another crystal's structure, and relaxing or resizing it with learned potentials"}, "ground_state": {"method": "r²SCAN+U", "program": "dft", "energy_above_hull_meV_per_atom": 0, "magnetic_order": "ferromagnetic", "kind_of_order_is_decided_in_this_method": false}, "notes_on_the_results": {"notes": ["Because of the f moments of Pu, none of the figures below is given as a value.", "They are fitted to E = −Σ J e·e over pairs of unit vectors, so a positive J favours parallel spins. There are 3 couplings, out to 8.9 Å, which take in those of longer bonds. The fit misses the energies by 0.00 meV per spin, where those energies span 0.17 meV per spin. The spins are Pu 4.0 μB, by the orders' net moments. Spin–orbit coupling is left out, and the functional describes the f moments of Pu badly, so what follows may be far from the truth. One of the orders lies 0.10 meV per spin below the calculated order.", "The chief couplings in meV, each with the first atom's number of such neighbours: Pu–Pu −0.07 (2 at 5.32 Å), 0.00 (6 at 7.18 Å), +0.01 (12 at 8.94 Å).", "All of one atom's couplings add up to: Pu −0.03 meV.", "Cooled in UppASD, the model ends in a spiral with a period of about 7.6 Å, 0.11 meV per spin below this order. In that state the Pu–Pu pairs at 5.32 Å that are parallel in this order have a mean cosine of −1.00, and the Pu–Pu pairs at 8.94 Å that are parallel in this order have a mean cosine of +0.50.", "In a classical Monte Carlo (UppASD) the cooled state orders at 0.41 K, against 0.75 K in mean field. That state isn't the collinear order that was calculated. The Curie–Weiss temperature is −0.10 K for these classical spins.", "The remaining notes are on the crystal's structure and ground state.", "The ground state's moments on plutonium are the spins alone, without the orbital moments that spin–orbit coupling brings. The real moments on plutonium, and their order, may be quite different, or they may vanish.", "The magnetic order is undecided, since the lowest states are too close to rank with confidence.", "The gap depends on the order: in r²SCAN+U and on the same k-points, another state, with opposed spins and no net moment, has a gap that is 0.19 eV wider."]}, "run_times": {"this_property": ["r²SCAN+U single point, 10 runs (spin-polarised): from 23 s (30 atoms, 48 k-points) to 2.0 min (60 atoms, 32 k-points) on 16 vCPUs (Intel Xeon), summing to 13 min.", "UppASD, classical Heisenberg Monte Carlo temperature scan with the model's ground state (2 spins and 20 couplings per cell, supercells of some thousands of spins): 23 s on 16 vCPUs (Intel Xeon).", "Together these used 3.6 vCPU-hours."]}}